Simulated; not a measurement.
{"formula": "Co3PdN", "space_group": "Pm-3m", "property": "relaxed structure and formation energy", "method": {"name": "r²SCAN", "program": "dft", "known_error": "On magnetic metals in our tests, it missed measured formation enthalpies by 0.08 eV per atom and volumes by 2% on average. Its competing phases and elements may have used one too. Put on one zero, their energies agreed within 0.13 meV per atom in nine of ten, but about one magnetic run in fifty ended in another state."}, "notes": ["A learned potential took the relaxation's first steps, and DFT finished it. No distortion of lower symmetry was looked for, except any that an order of spins or orbitals brings, so the crystal may be unstable against one.", "The hull is built from a list of measured and predicted phases of these elements, in the same method. Most of those were relaxed by a learned potential and then loosely by DFT, which in a few left the potential's cell as it was.", "In our tests the cohesive energies of 22 transition metals missed by 0.4 eV per atom on average, and a compound carries its elements' errors in proportion.", "The states at the Fermi level are averaged over about 0.1 eV.", "Our list of phases has no other structure of this formula, so none was compared.", "r²SCAN can give a metal moments that are too large, or that the real one lacks, and can choose the wrong order."], "values": {"formation_energy_eV_per_atom": -0.018, "energy_above_hull_meV_per_atom": 0, "cohesive_energy_eV_per_atom": 4.63, "band_gap_eV": 0.0, "states_at_fermi_level_per_eV_per_atom": 0.77, "unenhanced_sommerfeld_coefficient_mJ_per_K2_per_mol_of_atoms": 1.82, "density_g_per_cm3": 9.06, "volume_Å3_per_atom": 10.89, "magnetic_order": "ferromagnetic", "kind_of_order_is_decided_in_this_method": true, "net_moment_μB_per_formula_unit": 5.67, "dimensions_of_bonding": 3, "is_polar": false, "nearest_neighbours_Å": {"Co–N": 1.9, "Co–Pd": 2.68}, "neighbours": {"Co": "2 N at 1.90 Å (180° apart), 8 Co at 2.68 Å and 4 Pd at 2.68 Å", "Pd": "12 Co at 2.68 Å [cuboctahedron]", "N": "6 Co at 1.90 Å [NCo₆ octahedron]"}, "shortest_distances_of_other_pairs_Å": {"Pd–Pd": 3.79}, "lowest_mixture_of_other_formulas": [{"formula": "Co", "share_of_atoms": 0.5}, {"formula": "CoPd2", "space_group": "I4/mmm", "share_of_atoms": 0.3, "formation_energy_eV_per_atom": -0.025, "structure_is_from": "Alexandria"}, {"formula": "N2", "space_group": "Pa-3", "share_of_atoms": 0.2, "formation_energy_eV_per_atom": -0.016, "structure_is_from": "the Materials Project"}], "energy_above_that_mixture_meV_per_atom": -8}, "structure": {"cell": {"a": 3.79}, "sites": [["Co", "3c", 0, 0.5, 0.5], ["Pd", "1a", 0, 0, 0], ["N", "1b", 0.5, 0.5, 0.5]], "relaxed_in": "r²SCAN", "before_relaxation": {"source": "a calculated one, made by putting other elements into a structure from the Materials Project or the Crystallography Open Database and relaxing it with the learned potential PET-OMat", "space_group": "Pm-3m", "cell": {"a": 3.794}, "sites": [["Co", "3c", 0, 0.5, 0.5], ["Pd", "1a", 0, 0, 0], ["N", "1b", 0.5, 0.5, 0.5]]}}, "notes_on_the_results": {"notes": ["The formation energy is relative to ferromagnetic fcc Co (lower in r²SCAN than its usual form), fcc Pd (ferromagnetic in r²SCAN, unlike the real metal; the moments lower that metal by about 10 meV per Pd atom) and N₂ molecules.", "The relaxed crystal is itself among the listed phases, one built by analogy with a form of Fe₃PdN."]}, "run_times": {"relaxation_and_ground_state": ["r²SCAN single point, 11 runs: from 5 s (5 atoms, 864 k-points, spin-polarised, light settings) to 57 s (10 atoms, 810 k-points, spin-polarised) on 4 vCPUs (AMD EPYC), summing to 3.7 min.", "r²SCAN single point (20 atoms, 256 k-points, spin-polarised, light settings): 11 s on 16 vCPUs (AMD EPYC).", "r²SCAN relaxation, 2 runs (5 atoms, 686 k-points, spin-polarised, 5 steps): 12 to 18 s each on 4 vCPUs (AMD EPYC).", "r²SCAN relaxation (10 atoms, 384 k-points, spin-polarised, 7 steps): 15 s on 16 vCPUs (AMD EPYC).", "r²SCAN single point with band energies (5 atoms, 1,458 k-points, bands at 140 k-points, spin-polarised): 15 s on 4 vCPUs (AMD EPYC).", "Together these used 25 vCPU-minutes."]}}